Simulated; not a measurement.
{"formula": "ThPd6Hg", "space_group": "P4/mmm", "property": "relaxed structure and formation energy", "method": {"name": "r²SCAN", "program": "our DFT code", "known_error": "On alloys and other crystals with few anions or none in our tests, it missed measured formation enthalpies by 0.05 eV per atom and volumes by 1.5% on average. Its competing phases and elements may have used any of our builds. Put on one zero, their energies agreed within 0.13 meV per atom in nine of ten, but about one magnetic run in fifty ended in another state."}, "notes": ["A learned potential took the relaxation's first steps, and DFT finished it. No distortion of lower symmetry was looked for, except any that an order of spins or orbitals brings, so the crystal may be unstable against one.", "The values with spin–orbit coupling rest on a further run, with no atom moved. All the others leave it out. In our tests on ThN and ThTe, the coupling raised the formation energy by 0.01 eV per atom in our DFT code, but by 0.06 and 0.03 in VASP.", "The hull is built from a list of measured and predicted phases of these elements, in the same method. Most of those were relaxed by a learned potential and then loosely by DFT, which in a few left the potential's cell as it was.", "In our tests the cohesive energies of 22 transition metals missed by 0.4 eV per atom on average, and a compound carries its elements' errors in proportion.", "In our tests the cohesive energies of Th to Cm missed by up to 1 eV per atom.", "The states at the Fermi level are averaged over about 0.1 eV.", "A label such as Pd1 counts that element's sites, in the structure's order.", "Our list of phases has no other structure of this formula, so none was compared.", "Thorium has no stable isotope, so this crystal is radioactive."], "values": {"formation_energy_eV_per_atom": -0.607, "energy_above_hull_meV_per_atom": 0, "cohesive_energy_eV_per_atom": 4.48, "band_gap_eV": 0.0, "states_at_fermi_level_per_eV_per_atom": 0.39, "unenhanced_sommerfeld_coefficient_mJ_per_K2_per_mol_of_atoms": 0.92, "density_g_per_cm3": 12.84, "volume_Å3_per_atom": 17.32, "magnetic_order": "none", "formation_energy_with_spin_orbit_eV_per_atom": -0.619, "band_gap_with_spin_orbit_eV": 0.0, "states_at_fermi_level_with_spin_orbit_per_eV_per_atom": 0.41, "dimensions_of_bonding": 3, "is_polar": false, "nearest_neighbours_Å": {"Pd–Hg": 2.87, "Pd–Pd": 2.87, "Th–Pd": 2.92}, "neighbours": {"Th": "12 Pd (8 at 2.92 and 4 at 2.93 Å) [cuboctahedron]", "Pd1": "8 Pd at 2.92 Å and 4 Th at 2.93 Å [cuboctahedron]", "Pd2": "8 Pd at 2.87 Å and 4 Hg at 2.93 Å [cuboctahedron]", "Pd3": "8 Pd (2 at 2.87, 2 at 2.92 and 4 at 2.93 Å), 2 Hg at 2.87 Å and 2 Th at 2.92 Å [cuboctahedron]", "Hg": "12 Pd (8 at 2.87 and 4 at 2.93 Å) [cuboctahedron]"}, "lowest_mixture_of_other_formulas": [{"formula": "Th2Pd9Hg", "space_group": "P4/mmm", "share_of_atoms": 0.75, "formation_energy_eV_per_atom": -0.74, "structure_is_from": "Alexandria"}, {"formula": "Pd3Hg", "space_group": "I4/mmm", "share_of_atoms": 0.25, "formation_energy_eV_per_atom": -0.172, "structure_is_from": "the Materials Project"}], "energy_above_that_mixture_meV_per_atom": -9}, "structure": {"cell": {"a": 4.144, "c": 8.068}, "sites": [["Th", "1a", 0, 0, 0], ["Pd", "1c", 0.5, 0.5, 0], ["Pd", "1d", 0.5, 0.5, 0.5], ["Pd", "4i", 0, 0.5, 0.2543], ["Hg", "1b", 0, 0, 0.5]], "relaxed_in": "r²SCAN", "before_relaxation": {"source": "a calculated one from the Alexandria database", "space_group": "P4/mmm", "cell": {"a": 4.17, "c": 8.171}, "sites": [["Th", "1a", 0, 0, 0], ["Pd", "1c", 0.5, 0.5, 0], ["Pd", "1d", 0.5, 0.5, 0.5], ["Pd", "4i", 0, 0.5, 0.2529], ["Hg", "1b", 0, 0, 0.5]]}}, "notes_on_the_results": {"notes": ["The formation energy is relative to fcc Th, fcc Pd (ferromagnetic in r²SCAN, unlike the real metal; the moments lower that metal by about 10 meV per Pd atom) and solid Hg.", "The relaxed crystal is itself among the listed phases, one from Alexandria.", "No lower state came from starting with parallel or opposed spins."]}, "run_times": {"relaxation_and_ground_state": ["The learned potential PET-MAD, first guess at the structure, which DFT may not use (8 atoms): 17 s on 4 vCPUs (Intel Xeon).", "Our DFT code, r²SCAN single point, 11 runs: from 10 s (8 atoms, 216 k-points, light settings) to 53 s (16 atoms, 144 k-points, spin-polarised, light settings) on 4 vCPUs (Intel Xeon), summing to 4.3 min.", "Our DFT code, r²SCAN single point (16 atoms, 144 k-points, spin-polarised, light settings): 16 s on 16 vCPUs (Intel Xeon).", "Our DFT code, r²SCAN relaxation (8 atoms, 294 k-points, 7 steps): 24 s on 4 vCPUs (Intel Xeon).", "Our DFT code, r²SCAN single point with band energies (8 atoms, 300 k-points, bands at 160 k-points): 19 s on 4 vCPUs (Intel Xeon).", "Our DFT code, r²SCAN single point with density of states (8 atoms, 128 k-points, 1,024-point k-mesh for the density of states): 18 s on 4 vCPUs (Intel Xeon).", "Our DFT code, r²SCAN+SOC single point with density of states (8 atoms, 128 k-points, 1,024-point k-mesh for the density of states): 34 s on 16 vCPUs (Intel Xeon).", "Together these used 36 vCPU-minutes."]}}